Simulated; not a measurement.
{"formula": "FeGeSi30", "space_group": "P1", "property": "magnetic ground state among collinear orders", "method": {"name": "r²SCAN", "program": "dft", "known_error": "On insulators without a U in our tests, it told rightly whether a magnet has a net moment or is an antiferromagnet in 124 of 135, missed measured ordered moments by 0.4 μB on average, and gave an order to 9 of 22 that really have none. Its competing phases and elements may have used any of our builds. Put on one zero, their energies agreed within 0.13 meV per atom in nine of ten, but about one magnetic run in fifty ended in another state."}, "notes": ["r²SCAN puts the magnetic metals Cr, Fe and Co too low in energy beside many of their compounds, so one that has been made can seem unstable, most of all where that element is among its competing phases.", "In an intermetallic compound, boride, carbide or silicide of a transition metal, the gap in r²SCAN can be too wide as well as too narrow."], "structure": {"cell": {"a": 8.589, "b": 9.408, "c": 9.41, "alpha": 70.52, "beta": 68.58, "gamma": 68.6}, "sites": [["Fe", "1a", -0.0001, -0.0002, 0], ["Ge", "1a", 0.7508, 0.6888, 0.1863], ["Si", "1a", 0.0006, 0.2464, 0.2497], ["Si", "1a", 0.0024, 0.4961, 0.2509], ["Si", "1a", 0.2392, 0.8195, 0.0596], ["Si", "1a", 0.248, 0.0615, 0.5653], ["Si", "1a", 0.2476, 0.5604, 0.8144], ["Si", "1a", 0.2472, 0.8133, 0.3109], ["Si", "1a", 0.2478, 0.5639, 0.0627], ["Si", "1a", 0.249, 0.3091, 0.8139], ["Si", "1a", 0.2503, 0.0606, 0.314], ["Si", "1a", 0.2498, 0.3112, 0.5634], ["Si", "1a", 0.4957, 0.6248, 0.3765], ["Si", "1a", 0.4974, 0.6243, 0.6259], ["Si", "1a", 0.4969, 0.875, 0.8743], ["Si", "1a", 0.499, 0.3759, 0.1251], ["Si", "1a", 0.4992, 0.8746, 0.6237], ["Si", "1a", 0.4996, 0.1235, 0.876], ["Si", "1a", 0.5007, 0.1254, 0.1249], ["Si", "1a", 0.5001, 0.3739, 0.3757], ["Si", "1a", 0.7487, 0.4367, 0.6874], ["Si", "1a", 0.7483, 0.6857, 0.935], ["Si", "1a", 0.7502, 0.1857, 0.6905], ["Si", "1a", 0.7507, 0.9377, 0.4362], ["Si", "1a", 0.7506, 0.1861, 0.4395], ["Si", "1a", 0.7502, 0.434, 0.9374], ["Si", "1a", 0.7597, 0.9439, 0.1798], ["Si", "1a", 0.9992, 0.75, 0.5002], ["Si", "1a", 0.9987, 0.75, 0.7514], ["Si", "1a", 0.9993, 0.9986, 0.761], ["Si", "1a", 0.9995, 0.2391, 0.0003], ["Si", "1a", 0.9998, 0.4987, 0.5011]], "relaxed_in": "r²SCAN", "starting_structure": "a calculated one from the Open Quantum Materials Database"}, "values": {"magnetic_order": "none", "kind_of_order_is_decided_in_this_method": true, "net_moment_μB_per_formula_unit": 0.0}, "ground_state": {"method": "r²SCAN", "program": "dft", "energy_above_hull_meV_per_atom": 107}, "notes_on_the_results": {"notes": ["No moments survive from a start with parallel spins. The first, coarse run had moments, which died in the relaxation.", "Other spin states of Fe were relaxed from the one that is given, of a net 0 μB per Fe, with any net moment held. They kept its symmetry, so another distortion could lower them. The state of 2 μB lies 64 meV per Fe higher, and has no gap, so it may well need such a distortion. The state of 4 μB lies 47 meV per Fe higher, and has no gap, so it may well need such a distortion."]}}